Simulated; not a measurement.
{"formula": "Na2UF8", "space_group": "I4/mmm", "property": "point defect", "of": {"defect": "interstitial F"}, "method": {"name": "r²SCAN supercell at one k-point, searched from several starting structures in PBEsol, corrected for its size, and set against HSE06's band edges", "program": "VASP 6.6.1, with our DFT code for the band edges and the permittivity, and pydefect 0.10.1 for the correction"}, "notes": ["Charges from +1 to −1 were calculated, in a supercell of 55 atoms whose images lie 10.1 Å apart. There, at one mean-value k-point, away from Γ, VASP relaxed twelve defect structures with PBEsol, and then, with r²SCAN, the best at each charge that the defect held. A relaxation stops, often at its first step in the second functional, once it is predicted to gain under 4 meV more in the first or 8 meV in the second, and that gain is counted. One that runs out of steps may have up to 50 meV left. The size correction (after Kumagai and Oba) uses a static permittivity of 4.5 to 6.3 by axis.", "The band edges are HSE06's, by our DFT code, 4.7 eV apart. Aligned by the mean electrostatic potential, HSE06's valence-band top lies 1.05 eV below r²SCAN's, and its conduction-band bottom 0.40 eV above r²SCAN's, whose gap is 3.22 eV with the supercell's settings. These values leave out spin–orbit coupling, which narrows the ground state's gap by 0.18 eV. Unless it is said below, a deep level stays put while those edges move, so its depth changes by that edge's shift.", "Each charge's spin was chosen at a k-point that splits degenerate levels, and in PBEsol unless another came close there, so a higher one may be the true one. Only its likeliest places were calculated, so a lower one may have been missed. Only the nearest neighbours are listed, so longer bonds may be left out.", "The remaining notes are on the crystal's structure and ground state.", "In our tests against measurement, r²SCAN bound uranium's fluorides and chlorides too strongly, by 0.06 to 0.24 eV per atom, and most at its highest valences.", "Where empty 5f levels set the gap, that in r²SCAN can be far narrower than a hybrid functional's, and we haven't tested it against measurement.", "With spin–orbit coupling a gap in r²SCAN is usually too narrow, so it needn't be nearer the real one than the gap without."], "caution": "Some of these results are doubtful; see the notes after them.", "values": {"stable_charges": null, "transition_levels": null, "formation_energy_with_fermi_level_at_valence_band_top_eV": null, "formation_energy_with_fermi_level_in_mid_gap_eV": null}, "structure": {"cell": {"a": 5.497, "c": 10.466}, "sites": [["Na", "4d", 0, 0.5, 0.25], ["U", "2a", 0, 0, 0], ["F", "16m", 0.2215, 0.2215, 0.1182]], "relaxed_in": "r²SCAN", "starting_structure": "a calculated one from the Materials Project"}, "ground_state": {"method": "r²SCAN", "program": "our DFT code", "energy_above_hull_meV_per_atom": 0, "magnetic_order": "none"}, "notes_on_the_results": {"notes": ["The defect's levels aren't settled, since at a charge of 0 and −1 the whole cell rearranged. Started from the same rearrangement, the perfect supercell gains nothing that matters in PBEsol, so the rearrangement is the defect's own, and reaches too far for this cell.", "The study goes on without counting those runs of the defect, so none of the numbers below is settled. As the Fermi level rises through the gap, the defect's charge goes from +1 to 0, then −1. (+1/0) lies 1.74 eV above the valence-band top and 2.92 eV below the conduction-band bottom. (0/−1) lies 4.26 eV above the valence-band top and 0.40 eV below the conduction-band bottom.", "At a charge of −1, it has 8 F at 2.58 to 2.62 Å. At a charge of 0, with one unpaired electron and 84% of the atoms' spin on one F, it has 1 F at 2.05 Å. At a charge of +1, it has 2 F at 1.64 to 1.76 Å, and 2 F atoms have moved 0.6 to 0.7 Å off their sites.", "Formation energy, not settled: 2.02 eV with the Fermi level in mid-gap (0.28 eV at the valence-band top and 1.62 eV at the conduction-band bottom), under the conditions of growth that favour the defect most, with a chemical potential, counted from the element at 0 K, of −1.09 eV for F, in equilibrium with F₂ gas at 1000 K and 1 bar. Under the conditions that favour it least, it costs 0.37 eV more.", "At a charge of −1 the defect can capture a hole from the valence-band top, which frees 4.26 eV. Its luminescence isn't settled, since its levels aren't, so these numbers are only for information. The atoms then move, by 3.6 amu^½ Å in mass-weighted distance, and give 0.54 eV to phonons, so the emission peaks at 3.72 eV. Of that relaxation, 0.37 eV is the correction for the cell's size, mostly for the ions' polarisation beyond it. The motion and its forces are only those within the cell. By the forces that set off that motion, the phonons' mean energy is 40 meV, and so the Huang–Rhys factor is 13. That makes the band 0.35 eV wide at half its height in the cold, and 0.43 eV at 300 K. The two states' parabolas cross 6.5 eV up, which is the classical barrier to capture without light. Any error in HSE06's gap passes into these energies.", "At a charge of +1, 0 and −1 at least one starting structure didn't settle, or rearranged the whole cell, and is left out. Much of the conduction-band bottom lies on U, whose 5f levels r²SCAN misplaces, so the defect's levels are less sure than usual.", "These further numbers aren't settled. States at a charge of 0 and −1 aren't counted, since the whole cell rearranged. If they are counted, then by r²SCAN's own states, at +1, 0 and −1, (+1/0) lies 1.57 eV above the valence-band top, and (0/−1) lies 2.14 eV below the conduction-band bottom. The formation energy in mid-gap is then 1.85 eV, under the conditions of growth that favour the defect most."], "on_the_method": {"known_error": "This sort of defect wasn't checked systematically, but donors' levels deeper than 0.1 eV were 0.4 eV from measured ones on average, and anion vacancies' 0.6 eV; formation energies were 0.5 eV off for Schottky and Frenkel pairs, nearly all in halides, and a like calculation of neutral oxygen vacancies was 0.8 eV off."}}, "run_times": {"this_property": ["Our DFT code, r²SCAN single point (11 atoms, 75 k-points): 13 s on 4 vCPUs (Intel Xeon).", "Our DFT code, HSE06 single point with band energies (11 atoms, 32 k-points, bands at 1 k-point): 14 s on 16 vCPUs (AMD EPYC).", "Our DFT code, r²SCAN single point with band energies (11 atoms, 147 k-points, bands at 4 k-points): 9 s on 4 vCPUs (Intel Xeon).", "Our DFT code, r²SCAN DFPT Γ-point phonons, permittivity and Born charges with their ground state (11 atoms, 75 k-points): 88 s on 16 vCPUs (AMD EPYC).", "pydefect, finite-size charge corrections, 14 runs: 2 to 3 s each on 4 vCPUs (AMD EPYC), summing to 30 s.", "Its runs, timed or not, include those on the perfect crystal, and any on an element, but not those behind its hull of competing phases."]}}